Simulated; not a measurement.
{"formula": "Mg6In5Bi", "space_group": "Immm", "property": "relaxed structure and formation energy", "method": {"name": "r²SCAN", "program": "dft", "known_error": "On alloys and other crystals with few anions or none in our tests, it missed measured formation enthalpies by 0.05 eV per atom and volumes by 1.5% on average. Its competing phases and elements may have used any of our builds. Put on one zero, their energies agreed within 0.13 meV per atom in nine of ten, but about one magnetic run in fifty ended in another state."}, "notes": ["A learned potential took the relaxation's first steps, and DFT finished it. No distortion of lower symmetry was looked for, except any that an order of spins or orbitals brings, so the crystal may be unstable against one.", "The values with spin–orbit coupling rest on a further run, with no atom moved. All the others leave it out.", "The hull is built from a list of measured and predicted phases of these elements, in the same method. Most of those were relaxed by a learned potential and then loosely by DFT, which in a few left the potential's cell as it was.", "Without spin–orbit coupling, which lowers free atoms of Tl, Pb, Bi and Po, the cohesive energy is too high.", "The states at the Fermi level are averaged over about 0.1 eV.", "A label such as Mg1 counts that element's sites, in the structure's order.", "The formation energy is relative to hcp Mg, tetragonal In and rhombohedral Bi."], "structure": {"cell": {"a": 4.618, "b": 8.697, "c": 14.021}, "sites": [["Mg", "4g", 0, 0.246, 0], ["Mg", "8l", 0, 0.25, 0.3322], ["In", "2b", 0, 0.5, 0.5], ["In", "4i", 0, 0, 0.1642], ["In", "4j", 0.5, 0, 0.3241], ["Bi", "2c", 0.5, 0.5, 0]], "relaxed_in": "r²SCAN", "before_relaxation": {"source": "a calculated one from the Alexandria database", "space_group": "Immm", "cell": {"a": 4.709, "b": 8.765, "c": 14.08}, "sites": [["Mg", "4g", 0, 0.2455, 0], ["Mg", "8l", 0, 0.251, 0.3316], ["In", "2b", 0, 0.5, 0.5], ["In", "4i", 0, 0, 0.1639], ["In", "4j", 0.5, 0, 0.3272], ["Bi", "2c", 0.5, 0.5, 0]]}}, "values": {"formation_energy_eV_per_atom": -0.119, "energy_above_hull_meV_per_atom": 52, "cohesive_energy_eV_per_atom": 2.16, "band_gap_eV": 0.0, "states_at_fermi_level_per_eV_per_atom": 0.36, "unenhanced_sommerfeld_coefficient_mJ_per_K2_per_mol_of_atoms": 0.85, "density_g_per_cm3": 5.48, "volume_Å3_per_atom": 23.46, "magnetic_order": "none", "formation_energy_with_spin_orbit_eV_per_atom": -0.115, "band_gap_with_spin_orbit_eV": 0.0, "states_at_fermi_level_with_spin_orbit_per_eV_per_atom": 0.36, "dimensions_of_bonding": 3, "is_polar": false, "nearest_neighbours_Å": {"Mg–In": 3.09, "Mg–Bi": 3.2}, "neighbours": {"Mg1": "6 In (2 at 3.14, 2 at 3.15 and 2 at 3.31 Å), 2 Bi at 3.20 Å and 4 Mg at 3.30 Å [cuboctahedron]", "Mg2": "7 In at 3.09 to 3.21 Å, 1 Bi at 3.20 Å and 4 Mg (2 at 3.26 and 2 at 3.30 Å) [cuboctahedron]", "In1": "8 Mg (4 at 3.15 and 4 at 3.20 Å) and 4 In at 3.26 Å [cuboctahedron]", "In2": "8 Mg (2 at 3.14, 4 at 3.17 and 2 at 3.21 Å) and 4 In (2 at 3.22 and 2 at 3.26 Å) [cuboctahedron]", "In3": "8 Mg (2 at 3.09, 4 at 3.17 and 2 at 3.31 Å), 2 In at 3.22 Å and 2 Bi at 3.38 Å [cuboctahedron]", "Bi": "8 Mg at 3.20 Å and 4 In at 3.38 Å [cuboctahedron]"}, "lowest_mixture_of_other_formulas": [{"formula": "MgIn", "space_group": "P4/mmm", "share_of_atoms": 0.5, "formation_energy_eV_per_atom": -0.136, "structure_is_from": "the Materials Project"}, {"formula": "Mg3In4", "space_group": "Cmmm", "share_of_atoms": 0.292, "formation_energy_eV_per_atom": -0.123, "structure_is_by_analogy": true}, {"formula": "Mg3Bi2", "space_group": "Ia-3", "share_of_atoms": 0.208, "formation_energy_eV_per_atom": -0.324, "structure_is_from": "the Materials Project"}], "energy_above_that_mixture_meV_per_atom": 52}, "notes_on_the_results": {"notes": ["Another structure of this formula, one from Alexandria in space group C2/m, lies 2 meV per atom above the crystal, which counts as a tie, and has nearly the same volume.", "No moments survive from a start with parallel spins."]}, "run_times": {"relaxation_and_ground_state": ["The learned potential PET-MAD, first guess at the structure, which DFT may not use (12 atoms): 8 s on 4 vCPUs (AMD EPYC).", "r²SCAN single point, 3 runs (12 atoms): from 13 s (135 k-points, light settings) to 21 s (135 k-points, spin-polarised, light settings) on 4 vCPUs (AMD EPYC), summing to 53 s.", "r²SCAN single point (12 atoms, 324 k-points): 9 s on 16 vCPUs (AMD EPYC).", "r²SCAN relaxation, 2 runs (12 atoms): 14 s (135 k-points, 6 steps) and 14 s (324 k-points, 4 steps) on 16 vCPUs (AMD EPYC).", "r²SCAN single point with band energies (12 atoms, 144 k-points, bands at 135 k-points): 12 s on 16 vCPUs (AMD EPYC).", "r²SCAN single point with density of states (12 atoms, 96 k-points, 768-point k-mesh for the density of states): 10 s on 16 vCPUs (AMD EPYC).", "r²SCAN+SOC single point with density of states (12 atoms, 96 k-points, 768-point k-mesh for the density of states): 31 s on 16 vCPUs (AMD EPYC).", "Together these used 28 vCPU-minutes."]}}